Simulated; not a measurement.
{"formula": "Ba2MgSeO6", "space_group": "Fm-3m", "property": "refractive index and optical absorption", "method": {"name": "r²SCAN by independent particles, moved to HSE06's gap, without excitons, local fields, phonons or spin–orbit coupling", "program": "dft", "known_error": "In our tests on 54 crystals with direct gaps over 1.2 eV, it missed the refractive index measured below the gap by 3% on average, while Abbe numbers were about a quarter too high, and absorption near the edge was often only half the measured."}, "notes": ["The onsets share the error of HSE06's gap. In our tests on 150 semiconductors to which it gave 1 to 4 eV, HSE06 missed the measured gap by 0.3 eV on average, and was up to about 1 eV too narrow in ionic ones.", "The remaining notes are on the crystal's structure and ground state.", "The gap in r²SCAN is typically 20 to 30% too narrow, by our tests."], "caution": "Some of these results are doubtful; see the notes after them.", "values": {"refractive_index_at_long_wavelengths": 1.97, "electronic_permittivity": 3.87, "refractive_index_at_589_nm": 2.01, "abbe_number": null, "onset_of_direct_absorption_at_1_per_μm_eV": 3.14, "onset_above_band_gap_eV": 0.49, "onset_of_direct_absorption_at_10_per_μm_eV": 5.06, "direct_absorption_at_589_nm_per_μm": 0, "efficiency_of_an_ideal_solar_cell_0.5_μm_thick_by_direct_absorption_percent": 3.1}, "structure": {"cell": {"a": 7.967}, "sites": [["Ba", "8c", 0.25, 0.25, 0.25], ["Mg", "4a", 0, 0, 0], ["Se", "4b", 0.5, 0.5, 0.5], ["O", "24e", 0.2701, 0, 0]], "relaxed_in": "r²SCAN", "starting_structure": "a calculated one from the Alexandria database"}, "ground_state": {"method": "r²SCAN", "program": "dft", "energy_above_hull_meV_per_atom": 36, "magnetic_order": "none"}, "notes_on_the_results": {"notes": ["Every transition is moved up by 1.12 eV, which makes the least direct gap 2.65 eV, as in HSE06. That is also its band gap.", "The transition across r²SCAN's least direct gap, at Γ, is forbidden or nearly so: its Kane energy 2|p|²/m is under 0.01 eV. The first transition at that point whose mean Kane energy is 1 eV or more lies 0.48 eV higher.", "Direct absorption that is under 1 per μm, but can still matter in a thick piece, begins at the least direct gap of 2.65 eV.", "Up to 10 eV, the mean ε₂, smoothed, has peaks of 0.81 at 5.1 eV and 0.70 at 6.1 eV.", "The index rises by 0.0424 from 656 to 486 nm, for an Abbe number of 23.9, which doesn't count, since the crystal absorbs at or near those wavelengths.", "Sunlight (AM1.5G) offers 4.5 mA/cm² above the band gap of 2.65 eV, of which a film 500 nm thick on a mirror, with no reflection at its front, absorbs 1.4. With only the radiative loss of a perfect absorber with that gap, a film's efficiency would be 3.1%."]}, "run_times": {"this_property": ["HSE06 single point (10 atoms, 4×4×4 k-mesh): 9 s on 16 vCPUs (AMD EPYC).", "r²SCAN single point with independent-particle optics, 2 runs (10 atoms, 5×5×5 k-mesh): 7 s (1 k-point for the optics, 25 empty bands) and 1.9 min (39 empty bands) on 4 vCPUs (AMD EPYC).", "Together these used 10 vCPU-minutes."]}}